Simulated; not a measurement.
{"formula": "La2OSeF2", "space_group": "P6_3/m", "property": "electronic permittivity and Born charges", "method": {"name": "HSE06 perturbation theory, with the ions held, on the structure from r²SCAN", "program": "dft", "known_error": "In our tests of HSE06 on 19 crystals without moments, the electronic permittivity was typically 2% from the measured one, and at worst 35% too low."}, "notes": ["The indices and the reflectance, at normal incidence, hold well below the gap and above the vibrations, and the polarisability is by Clausius and Mossotti's relation. A single permittivity is a mean over directions, and the single index and the reflectance follow from the mean electronic permittivity. The principal indices are listed lowest first, and the birefringence is their spread.", "Tensors have x along a and y in the plane of a and b, and a Born tensor is that of the atom at its site's listed position, with a row for each direction of the field. An element's sites are numbered in the structure's order.", "The structure's stability wasn't tested in HSE06.", "The remaining notes are on the crystal's structure and ground state.", "The gap in r²SCAN is typically 20 to 30% too narrow, by our tests."], "structure": {"cell": {"a": 14.088, "c": 3.992}, "sites": [["La", "6h", 0.0536, 0.2894, 0.25], ["La", "6h", 0.1195, 0.6035, 0.25], ["O", "6h", 0.4286, 0.0156, 0.25], ["Se", "6h", 0.4852, 0.282, 0.25], ["F", "6h", 0.068, 0.752, 0.25], ["F", "6h", 0.2114, 0.1098, 0.25]], "relaxed_in": "r²SCAN", "starting_structure": "a calculated one from the Open Quantum Materials Database"}, "values": {"electronic_permittivity": 4.21, "refractive_index": 2.05, "principal_refractive_indices": [1.998, 1.998, 2.156], "birefringence": 0.158, "reflectance_below_the_gap": 0.119, "electronic_polarisability_Å3_per_formula_unit": 14.1, "electronic_permittivity_tensor": [[3.99, 0, 0], [0, 3.99, 0], [0, 0, 4.65]], "born_charges_e": [{"site": "La1", "mean": 4.16, "tensor": [[4.77, 0.43, 0], [0.48, 3.62, 0], [0, 0, 4.09]]}, {"site": "La2", "mean": 3.95, "tensor": [[3.67, 0.58, 0], [0.68, 3.59, 0], [0, 0, 4.6]]}, {"site": "O", "mean": -2.8, "tensor": [[-2.12, -0.14, 0], [-0.36, -3.41, 0], [0, 0, -2.86]]}, {"site": "Se", "mean": -2.17, "tensor": [[-1.78, 0.31, 0], [0.37, -1.92, 0], [0, 0, -2.82]]}, {"site": "F1", "mean": -1.61, "tensor": [[-1.74, -0.49, 0], [-0.53, -1.5, 0], [0, 0, -1.59]]}, {"site": "F2", "mean": -1.54, "tensor": [[-1.1, 0.34, 0], [0.4, -2.09, 0], [0, 0, -1.42]]}]}, "ground_state": {"method": "r²SCAN", "program": "dft", "energy_above_hull_meV_per_atom": 0, "magnetic_order": "none"}, "run_times": {"this_property": ["HSE06 single point (36 atoms, 20 k-points): 33 s on 16 vCPUs (AMD EPYC).", "HSE06 DFPT permittivity and Born charges with their ground state (36 atoms, 20 k-points, further k-points of its own for the field's response): 3.6 min on 32 vCPUs (AMD EPYC).", "Together these used 2.0 vCPU-hours."]}}